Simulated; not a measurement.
{"formula": "Ag8In4Ga", "space_group": "Pmm2", "property": "Bader charges", "method": {"name": "r²SCAN, with Bader's analysis of the density", "program": "our DFT code", "known_error": "In our tests on over 100 crystals, our DFT code's and VASP's mean charges of an element differed by 0.01 e in the median, and by about 0.3 e at most, in perchlorates, where our DFT code's match a calculation with all the electrons."}, "notes": ["Sites are numbered by element in the order of the structure's list, and are given only where an element's atoms differ by 0.05 e or more.", "A Bader charge is not an oxidation state: in a salt it's usually smaller, and in an alloy it also counts how the atoms share the space.", "Our own script averages the atoms' charges, and gives any maximum of the density on a bond between two like atoms of a non-metal or metalloid to those atoms.", "Electrons between the atoms, as in an electride, count as an atom's unless the density has a maximum there."], "values": {"mean_charges_e": {"Ag": -0.19, "In": 0.35, "Ga": 0.09}, "charges_of_unlike_sites_e": {"Ag1": -0.3, "Ag2": -0.12, "Ag3": -0.21, "Ag4": -0.11, "Ag5": -0.18, "Ag6": -0.21, "Ag7": -0.13, "Ag8": -0.2, "In1": 0.33, "In2": 0.38, "In3": 0.35, "In4": 0.33}, "mean_basin_volumes_Å3": {"Ag": 19.3, "In": 20.9, "Ga": 18.0}}, "structure": {"cell": {"a": 3.836, "b": 4.338, "c": 15.37}, "sites": [["Ag", "1a", 0, 0, 0], ["Ag", "1a", 0, 0, 0.2753], ["Ag", "1b", 0, 0.5, 0.4246], ["Ag", "1b", 0, 0.5, 0.7219], ["Ag", "1c", 0.5, 0, 0.138], ["Ag", "1c", 0.5, 0, 0.7133], ["Ag", "1d", 0.5, 0.5, 0.2757], ["Ag", "1d", 0.5, 0.5, 0.5712], ["In", "1a", 0, 0, 0.5747], ["In", "1b", 0, 0.5, 0.1255], ["In", "1c", 0.5, 0, 0.4132], ["In", "1d", 0.5, 0.5, 0.9142], ["Ga", "1a", 0, 0, 0.8341]], "relaxed_in": "r²SCAN", "starting_structure": "a calculated one from the Alexandria database"}, "ground_state": {"method": "r²SCAN", "program": "our DFT code", "energy_above_hull_meV_per_atom": 77, "magnetic_order": "none"}, "run_times": {"this_property": ["Our DFT code, r²SCAN single point with Bader charges (13 atoms, 360 k-points): 37 s on 16 vCPUs (Intel Xeon)."]}}